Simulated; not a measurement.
{"formula": "YMgPd", "space_group": "P-62m", "property": "surface energy and work function", "of": {"face": "(1 1 -2 0)", "terminations": ["Mg, with 2 Y at 0.28 Å beneath it as cut", "2 Mg, with 3 Pd at 0.91 Å beneath it as cut"]}, "method": {"name": "r²SCAN on a slab", "program": "dft", "known_error": "In our r²SCAN tests, work functions were 0.2 eV too low on average and up to 0.7 (37 faces of 16 crystals), and five elements' mean surface energies within 21% of measurement; compounds' are untested."}, "notes": ["The surface stress is rough: in our test on one face of a metal, it went from 0.8 to 1.9 N/m with the mesh and the thickness.", "The cut breaks 19.1 Y–Mg (3.27 to 3.36 Å), 9.6 Y–Pd (3.03 to 3.07 Å) and 7.6 Mg–Pd (2.88 Å) bonds per nm², for the two new faces together.", "The slab's two sides differ, so its energy and stress are their means, and any pair of numbers is in the order of the terminations.", "The slab is bare and stoichiometric. A learned potential (PET-OMat) chose its cut and starting positions, from which r²SCAN relaxed it, with its middle held. A reconstruction may have been missed, and no other thickness was tried."], "structure": {"cell": {"a": 7.453, "c": 4.052}, "sites": [["Y", "3f", 0.4125, 0, 0], ["Mg", "3g", 0.7565, 0, 0.5], ["Pd", "1a", 0, 0, 0], ["Pd", "2d", "1/3", "2/3", 0.5]], "relaxed_in": "r²SCAN", "starting_structure": "a calculated one from the Materials Project", "slab": {"atoms": 27, "thickness_A": 11.2, "surface_cell": {"a": 4.05, "b": 12.91, "gamma": 90.0}}}, "values": {"mean_surface_energy_J_per_m2": 1.08, "work_function_eV": [3.1, 3.38], "mean_tensile_surface_stress_averaged_over_directions_N_per_m": 1.1, "outer_atoms_move_out_from_slab_middle_A": [{"Mg": 0.06}, {"Mg": -0.04}]}, "ground_state": {"method": "r²SCAN", "program": "dft", "energy_above_hull_meV_per_atom": 0, "magnetic_order": "none"}, "notes_on_the_results": {"notes": ["Another cut of this face gives 1.13 J/m², as the mean of its two sides."]}, "run_times": {"this_property": ["The learned potential PET-OMat, first guess at the structure, which DFT may not use (9 atoms): 13 s on 4 vCPUs (AMD EPYC).", "The learned potential PET-OMat, screening and relaxations of candidate slabs, 3 runs (at most 112 atoms): from 26 s (1 face) to 2.9 min (10 faces) on 16 vCPUs (Intel Xeon), summing to 3.9 min.", "r²SCAN relaxation in a fixed cell, 4 runs (cell with vacuum, 4 steps): from 31 s (18 atoms, 45 k-points) to 2.9 min (54 atoms, 18 k-points) on 16 vCPUs (AMD EPYC), summing to 4.6 min.", "r²SCAN single point, 5 runs: from 33 s (27 atoms, 64 k-points, cell with vacuum) to 3.0 min (54 atoms, 42 k-points, cell with vacuum) on 16 vCPUs (AMD EPYC), summing to 6.2 min.", "r²SCAN single point, 3 runs (9 atoms): from 31 s (1,024 k-points) to 1.9 min (1,232 k-points) on 4 vCPUs (AMD EPYC), summing to 4.2 min.", "Together these used 4.2 vCPU-hours.", "These runs were for 4 cuts of its faces together."]}}